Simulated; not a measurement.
{"material": "amorphous Si₀.₈Al₀.₂N₁.₂₇ on 4H-SiC", "family": "amorphous insulators on GaN and silicon carbide", "design": {"channel": "4H-SiC", "host": "Si", "guest": "Al", "share": 0.2, "nitrogen": 1}, "what": "one cell of amorphous Si₀.₈Al₀.₂N₁.₂₇", "formula": "Al12N76Si48", "method": "Quenched from the melt with the learned potential PET-MAD, which also gave the vibrations, and relaxed with its cell in r²SCAN (our DFT code). The gap with vibrations is from one snapshot, so its difference from the gap at rest is noisy. A gap is at Γ. It passes over one filled level for every 20 anions, and up to as many empty ones that are spread over fewer than ten atoms. The optical permittivity is from r²SCAN in VASP.", "check_against_measurements": {"summary": "Barriers for holes were compared with 18 photoemission values from three groups, mostly of simple oxides on GaN. A change of insulator within one group's values was 0.63 eV off, against 1.03 eV for predicting no change, but among the metal oxides alone it was hardly better than predicting no change. Barriers for electrons failed the same check (1.6 eV off, no better than no change), and oxynitrides, the interface's own dipole and the other properties are unchecked.", "properties": {"barrier for holes": {"bar": "missed, with an error in a change of 0.63 eV, where 0.5 was allowed and predicting no change gives 1.03", "least_change_taken_as_resolved": "0.65 eV"}}, "failed": {"barrier for electrons": "an error in a change of 1.63 eV, against a bar of 0.50 and 1.60 for predicting no change"}}, "known_limit": "Against 12 measured cases on GaN and SiC, ten of this method's conduction edges were within about 0.8 eV, as often high as low. MgO's was about 3 eV too low, and that of an oxide of Al and Ti 1.5 eV too high. So a change in the barrier for electrons between insulators was no better than predicting none.", "caveats": ["By our own rule, a cell is partly crystallised if its cations' strongest Bragg peak is over half a perfect crystal's. Glassy ones have 0.15 to 0.4 of it, and some lie between.", "The hybrid's gaps of these glasses can miss those of real films by about 2 eV either way. Silica's is 9.9 eV against a measured 8.9 (Afanas'ev and Stesmans, 2000), and MgO's barriers on GaN are 2.3 eV for holes and 0.1 for electrons, against a measured 1.2 and 2.8 (Supardan and colleagues, 2019)."], "quench_ps": 13.8, "partly_crystallised": false, "density_g_cm3": 2.746, "optical_permittivity_zz": 3.806, "gap_ev": {"r2scan": 2.74, "hse06": 3.62, "dielectric_dependent_pbe0": 4.478, "dielectric_dependent_pbe0_with_vibrations": 4.554}, "cations": {"Al": {"anions_around": 4.0, "median_bond_angstrom": 1.923}, "Si": {"anions_around": 3.979, "median_bond_angstrom": 1.734}}, "largest_force_left_ev_angstrom": 0.058, "structure_from_learned_potential": {"lattice_angstrom": [[11.858, 0.0, 0.0], [0.0, 11.858, 0.0], [0.0, 0.0, 11.858]], "sites_fractional": [["N", 0.5077, 0.7983, 0.8874], ["N", 0.1597, 0.9921, 0.8392], ["N", 0.4037, 0.4936, 0.5696], ["Si", 0.7203, 0.2348, 0.6007], ["N", 0.1911, 0.4079, 0.4732], ["Si", 0.3901, 0.6321, 0.5912], ["Al", 0.9394, 0.25, 0.9973], ["N", 0.6458, 0.4788, 0.4526], ["N", 0.8211, 0.4561, 0.8271], ["N", 0.931, 0.7552, 0.1155], ["N", 0.6274, 0.2482, 0.1884], ["Si", 0.9706, 0.8499, 0.2285], ["Si", 0.7923, 0.5896, 0.8612], ["N", 0.06, 0.6289, 0.5678], ["Si", 0.8353, 0.0257, 0.269], ["Si", 0.2265, 0.9366, 0.7179], ["N", 0.6293, 0.8678, 0.4231], ["Al", 0.1878, 0.3239, 0.3204], ["N", 0.3665, 0.6332, 0.2005], ["Si", 0.7727, 0.4105, 0.4625], ["Al", 0.4012, 0.0032, 0.6024], ["N", 0.3609, 0.2765, 0.5926], ["Si", 0.8784, 0.7937, 0.986], ["N", 0.6915, 0.3983, 0.0346], ["N", 0.5, 0.7015, 0.5576], ["Al", 0.4967, 0.5532, 0.1575], ["N", 0.1167, 0.2096, 0.1875], ["N", 0.2612, 0.8352, 0.3059], ["Si", 0.3558, 0.7792, 0.2168], ["N", 0.5829, 0.8935, 0.6629], ["N", 0.4836, 0.8326, 0.2452], ["N", 0.1124, 0.5331, 0.8498], ["Al", 0.7537, 0.339, 0.1831], ["N", 0.0179, 0.3633, 0.7177], ["Si", 0.4236, 0.7272, 0.9766], ["N", 0.2377, 1.0, 0.5834], ["N", 0.4212, 0.9179, 0.4688], ["Si", 0.1649, 0.1144, 0.5248], ["Si", 0.1122, 0.3812, 0.8291], ["Si", 0.1649, 0.7446, 0.3639], ["Si", 0.884, 0.4128, 0.6909], ["Si", 0.5724, 0.3158, 0.0737], ["Si", 0.3433, 0.3362, 0.1557], ["N", 0.2249, 0.4282, 0.1945], ["N", 0.7044, 0.0511, 0.2984], ["Al", 0.0995, 0.4605, 0.0901], ["Si", 0.9743, 0.998, 0.0497], ["N", 0.9803, 0.5155, 0.1722], ["N", 0.8443, 0.4859, 0.5732], ["N", 0.2233, 0.0661, 0.3871], ["N", 0.8146, 0.2309, 0.9011], ["N", 0.874, 0.8962, 0.3275], ["N", 0.5838, 0.0092, 0.8372], ["Si", 0.5491, 0.0705, 0.9641], ["N", 0.8449, 0.9972, 0.1173], ["Si", 0.9243, 0.2152, 0.4243], ["N", 0.0429, 0.7414, 0.2894], ["Al", 0.3334, 0.9715, 0.0589], ["N", 0.9897, 0.532, 0.3982], ["Si", 0.6977, 0.5719, 0.3529], ["Si", 0.078, 0.8721, 0.8517], ["Si", 0.2693, 0.9159, 0.443], ["N", 0.3089, 0.2686, 0.0324], ["N", 0.6673, 0.6341, 0.8627], ["Si", 0.7508, 0.8166, 0.3492], ["N", 0.1189, 0.7529, 0.9277], ["N", 0.3317, 0.2597, 0.2809], ["Si", 0.3966, 0.2022, 0.9372], ["N", 0.0628, 0.3586, 0.9775], ["N", 0.7839, 0.681, 0.4025], ["N", 0.1534, 0.6243, 0.1122], ["Si", 0.1152, 0.5336, 0.461], ["Si", 0.5471, 0.8292, 0.5378], ["N", 0.5962, 0.3101, 0.625], ["N", 0.7944, 0.4475, 0.311], ["Si", 0.0849, 0.1155, 0.8498], ["Si", 0.0172, 0.6549, 0.175], ["N", 0.0152, 0.1652, 0.5228], ["Si", 0.6299, 0.7409, 0.9435], ["N", 0.2878, 0.0424, 0.1782], ["Si", 0.5876, 0.7424, 0.1959], ["N", 0.6051, 0.6114, 0.2539], ["Si", 0.7597, 0.3601, 0.9186], ["N", 0.4671, 0.4072, 0.1218], ["Si", 0.7183, 0.9255, 0.101], ["Si", 0.3491, 0.1169, 0.2831], ["Si", 0.152, 0.7295, 0.6136], ["N", 0.7892, 0.2642, 0.4686], ["N", 0.0523, 0.9537, 0.1653], ["N", 0.3226, 0.8092, 0.0628], ["N", 0.7375, 0.1083, 0.6801], ["Si", 0.225, 0.7033, 0.0109], ["N", 0.5388, 0.2205, 0.9711], ["N", 0.9593, 0.9048, 0.9328], ["N", 0.9755, 0.1317, 0.7566], ["N", 0.1719, 0.2328, 0.848], ["N", 0.403, 0.0569, 0.9608], ["N", 0.3665, 0.9168, 0.7326], ["Al", 0.5428, 0.4349, 0.5502], ["Si", 0.2453, 0.5676, 0.2303], ["N", 0.9311, 0.1238, 0.3116], ["Si", 0.5157, 0.9338, 0.3512], ["Si", 0.0316, 0.2268, 0.6566], ["N", 0.5418, 0.689, 0.0604], ["Al", 0.1469, 0.0568, 0.2333], ["Si", 0.9811, 0.2294, 0.2258], ["N", 0.3975, 0.2276, 0.7938], ["Si", 0.6076, 0.1086, 0.2188], ["N", 0.1183, 0.8309, 0.7154], ["Si", 0.9407, 0.4546, 0.2963], ["N", 0.0321, 0.12, 0.9877], ["N", 0.8264, 0.286, 0.6801], ["N", 0.7369, 0.83, 0.9854], ["N", 0.8865, 0.2805, 0.1355], ["N", 0.2037, 0.6053, 0.3626], ["N", 0.2715, 0.6567, 0.6653], ["N", 0.4863, 0.0689, 0.2993], ["N", 0.9957, 0.3228, 0.3377], ["N", 0.7039, 0.8214, 0.2062], ["Si", 0.0421, 0.6435, 0.8828], ["Al", 0.9095, 0.6137, 0.4954], ["Al", 0.2605, 0.5613, 0.7924], ["N", 0.1817, 0.8068, 0.4925], ["Si", 0.6181, 0.0331, 0.6983], ["Si", 0.2927, 0.3999, 0.5773], ["N", 0.3238, 0.6355, 0.9274], ["Si", 0.4973, 0.8968, 0.7863], ["N", 0.5142, 0.1017, 0.6257], ["N", 0.1726, 0.1998, 0.6421], ["N", 0.9043, 0.6728, 0.8952], ["N", 0.2451, 0.4094, 0.7346], ["N", 0.6096, 0.0214, 0.0862], ["Al", 0.1589, 0.2316, 0.0289], ["Si", 0.838, 0.1741, 0.768], ["Si", 0.2722, 0.2597, 0.7308], ["Si", 0.4753, 0.2327, 0.6639]]}, "structure_after_r2scan": {"lattice_angstrom": [[11.964, 0.036, 0.103], [0.036, 11.982, -0.107], [0.103, -0.107, 11.545]], "sites_fractional": [["N", 0.5103, 0.7979, 0.885], ["N", 0.1618, 0.992, 0.8478], ["N", 0.4024, 0.4915, 0.5688], ["Si", 0.7193, 0.2361, 0.6011], ["N", 0.1892, 0.4113, 0.4741], ["Si", 0.3854, 0.6295, 0.5852], ["Al", 0.9402, 0.253, 0.9958], ["N", 0.6462, 0.4822, 0.4585], ["N", 0.825, 0.4552, 0.832], ["N", 0.9328, 0.7555, 0.116], ["N", 0.6288, 0.249, 0.1947], ["Si", 0.9702, 0.8513, 0.2318], ["Si", 0.7955, 0.5902, 0.855], ["N", 0.056, 0.6341, 0.5723], ["Si", 0.8296, 0.0262, 0.274], ["Si", 0.2293, 0.9368, 0.7211], ["N", 0.6259, 0.8644, 0.4201], ["Al", 0.1823, 0.3244, 0.3201], ["N", 0.3687, 0.633, 0.2], ["Si", 0.7717, 0.4133, 0.4647], ["Al", 0.4017, 0.0038, 0.6023], ["N", 0.3615, 0.2759, 0.5877], ["Si", 0.8784, 0.7929, 0.9848], ["N", 0.6894, 0.3982, 0.0402], ["N", 0.4912, 0.7016, 0.5496], ["Al", 0.4986, 0.552, 0.1579], ["N", 0.1159, 0.2098, 0.1911], ["N", 0.2624, 0.8343, 0.3042], ["Si", 0.359, 0.7783, 0.214], ["N", 0.5812, 0.8929, 0.6581], ["N", 0.4854, 0.8335, 0.2388], ["N", 0.114, 0.5307, 0.8569], ["Al", 0.753, 0.34, 0.1866], ["N", 0.0177, 0.3611, 0.7184], ["Si", 0.4267, 0.7235, 0.9727], ["N", 0.239, 0.0012, 0.5859], ["N", 0.421, 0.9169, 0.466], ["Si", 0.1652, 0.1121, 0.5234], ["Si", 0.1126, 0.3804, 0.8297], ["Si", 0.1659, 0.7464, 0.3646], ["Si", 0.8853, 0.4096, 0.6927], ["Si", 0.5727, 0.315, 0.0785], ["Si", 0.3428, 0.3367, 0.1578], ["N", 0.2249, 0.4296, 0.1938], ["N", 0.6975, 0.0484, 0.3048], ["Al", 0.1024, 0.4654, 0.0868], ["Si", 0.9704, 0.9991, 0.0515], ["N", 0.9812, 0.5193, 0.1696], ["N", 0.8447, 0.4851, 0.5765], ["N", 0.2238, 0.0628, 0.3859], ["N", 0.8141, 0.2318, 0.9034], ["N", 0.8695, 0.8978, 0.3314], ["N", 0.5884, 0.0074, 0.8355], ["Si", 0.5521, 0.0709, 0.965], ["N", 0.8411, 0.9958, 0.119], ["Si", 0.9225, 0.2191, 0.4262], ["N", 0.0437, 0.7457, 0.2926], ["Al", 0.3336, 0.9689, 0.0517], ["N", 0.9911, 0.5337, 0.3985], ["Si", 0.697, 0.5741, 0.3564], ["Si", 0.0811, 0.872, 0.8572], ["Si", 0.2707, 0.9148, 0.4421], ["N", 0.3094, 0.2676, 0.0322], ["N", 0.6715, 0.6352, 0.8509], ["Si", 0.7502, 0.8148, 0.3506], ["N", 0.1204, 0.7509, 0.9289], ["N", 0.3272, 0.259, 0.2829], ["Si", 0.3994, 0.1994, 0.938], ["N", 0.0652, 0.3572, 0.9797], ["N", 0.7839, 0.6814, 0.4056], ["N", 0.1574, 0.6255, 0.1147], ["Si", 0.1143, 0.5367, 0.4634], ["Si", 0.539, 0.8278, 0.5327], ["N", 0.5944, 0.3085, 0.6259], ["N", 0.7947, 0.4508, 0.3124], ["Si", 0.0841, 0.1137, 0.8513], ["Si", 0.0184, 0.6567, 0.1769], ["N", 0.0175, 0.1672, 0.5194], ["Si", 0.6322, 0.7399, 0.9375], ["N", 0.2862, 0.0429, 0.1728], ["Si", 0.5899, 0.7405, 0.1949], ["N", 0.6059, 0.6118, 0.2551], ["Si", 0.7594, 0.3603, 0.9211], ["N", 0.4664, 0.4062, 0.1259], ["Si", 0.7172, 0.9245, 0.1004], ["Si", 0.346, 0.1172, 0.281], ["Si", 0.1512, 0.7309, 0.6155], ["N", 0.7868, 0.2683, 0.4672], ["N", 0.0488, 0.9558, 0.1678], ["N", 0.325, 0.8071, 0.0591], ["N", 0.7366, 0.1093, 0.6765], ["Si", 0.2277, 0.7019, 0.0094], ["N", 0.5392, 0.2188, 0.974], ["N", 0.959, 0.9036, 0.9328], ["N", 0.9766, 0.1313, 0.7558], ["N", 0.1707, 0.2286, 0.849], ["N", 0.4085, 0.0558, 0.9586], ["N", 0.3681, 0.9175, 0.7339], ["Al", 0.5405, 0.4307, 0.5503], ["Si", 0.2477, 0.5685, 0.2303], ["N", 0.9223, 0.1277, 0.3104], ["Si", 0.5186, 0.9365, 0.3459], ["Si", 0.0343, 0.2265, 0.6566], ["N", 0.5443, 0.6843, 0.0558], ["Al", 0.1466, 0.0572, 0.2306], ["Si", 0.9792, 0.2307, 0.2259], ["N", 0.3974, 0.2257, 0.7924], ["Si", 0.6067, 0.1111, 0.2227], ["N", 0.122, 0.8342, 0.7181], ["Si", 0.9404, 0.4561, 0.2951], ["N", 0.0267, 0.1207, 0.9908], ["N", 0.8264, 0.2851, 0.6809], ["N", 0.7379, 0.8286, 0.9808], ["N", 0.8871, 0.2865, 0.137], ["N", 0.2043, 0.6084, 0.3659], ["N", 0.2666, 0.6523, 0.6627], ["N", 0.4823, 0.0703, 0.2981], ["N", 0.993, 0.3252, 0.3406], ["N", 0.7056, 0.8179, 0.2037], ["Si", 0.0429, 0.6426, 0.884], ["Al", 0.9083, 0.6139, 0.5002], ["Al", 0.2598, 0.5578, 0.7919], ["N", 0.1836, 0.809, 0.4956], ["Si", 0.6189, 0.0316, 0.6925], ["Si", 0.2924, 0.3982, 0.5754], ["N", 0.327, 0.633, 0.9234], ["Si", 0.499, 0.8987, 0.7865], ["N", 0.5152, 0.1002, 0.6212], ["N", 0.1745, 0.2011, 0.6387], ["N", 0.9058, 0.6737, 0.8895], ["N", 0.2441, 0.4056, 0.7369], ["N", 0.6125, 0.0232, 0.0876], ["Al", 0.1605, 0.2323, 0.0283], ["Si", 0.8385, 0.1728, 0.7667], ["Si", 0.2727, 0.2573, 0.7312], ["Si", 0.4746, 0.2306, 0.6595]]}, "run_times": ["r²SCAN and HSE06 on the channel's crystal in our DFT code (8 atoms): 8 s on 16 vCPUs (Intel Xeon).", "melt, quench and vibrations of the glass with PET-MAD, 6 runs (136 atoms): 3,605 to 3,691 s each on 4 vCPUs (AMD EPYC).", "r²SCAN relaxation of the glass in our DFT code, 5 runs (136 atoms): 85 to 642 s each on 16 vCPUs (AMD EPYC, Intel Xeon).", "levels of the glass in our DFT code, once with HSE06 and twice with dielectric-dependent PBE0, 5 runs (136 atoms): 170 to 253 s each on 16 vCPUs (AMD EPYC).", "r²SCAN relaxation of the glass in our DFT code, with no result: 170 s on 16 vCPUs (AMD EPYC).", "melt and quench of the insulator on the channel with PET-MAD, 10 runs (312 atoms): 1,284 to 2,610 s each on 16 vCPUs (AMD EPYC).", "r²SCAN relaxation of the stack in our DFT code, 10 runs (408 atoms): 209 to 476 s each on 16 vCPUs (AMD EPYC, Intel Xeon)."]}